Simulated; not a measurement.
{"formula": "COSCl2", "space_group": "P2_1/c", "property": "band gap", "method": {"name": "HSE06, without phonons or spin–orbit coupling, but for the values that name the coupling", "program": "dft", "known_error": "In our tests on crystals of molecules or rare-gas atoms, HSE06's gap was 2 to 4.6 eV narrower than our G₀W₀'s and 3.8 narrower than one measured band gap, though 0.3 above one edge of absorption."}, "notes": ["HSE06's band edges were sought on its k-mesh, at points where the ground state's bands lie at or near their edges, and where its own levels pointed to a narrower gap. So a place that symmetry doesn't fix is usually taken from those bands, and is only rough.", "Coordinates of k are in the reciprocal axes of the conventional cell."], "values": {"band_gap_eV": 4.3, "gap_type": "indirect", "valence_top_at": "near k = (0.1, 0.06, −0.48)", "conduction_bottom_at": "zone-boundary point k = (0.5, 0, 0)", "least_direct_gap_eV": 4.38, "least_direct_gap_at": "zone-boundary point k = (0.5, 0, 0)", "band_gap_with_spin_orbit_eV": 4.3}, "structure": {"cell": {"a": 5.801, "b": 10.454, "c": 6.914, "beta": 97.01}, "sites": [["C", "4e", 0.0326, 0.1624, 0.2446], ["O", "4e", 0.0662, 0.2259, 0.7418], ["S", "4e", 0.2037, 0.57, 0.3505], ["Cl", "4e", 0.2379, 0.0489, 0.358], ["Cl", "4e", 0.4179, 0.7036, 0.4831]], "relaxed_in": "r²SCAN+rVV10", "starting_structure": "a measured one from the Crystallography Open Database"}, "ground_state": {"method": "r²SCAN+rVV10", "program": "dft", "energy_above_hull_meV_per_atom": 98, "band_gap_eV": 3.27, "magnetic_order": "none"}, "notes_on_the_results": {"notes": ["Spin–orbit coupling doesn't change the gap in r²SCAN on this structure, and so is taken not to change HSE06's.", "The remaining notes are on the crystal's structure and ground state.", "Its volume ends 6% smaller than in the measured structure from which it began. The calculation leaves out thermal and zero-point expansion."]}, "run_times": {"this_property": ["HSE06 single point with band energies (20 atoms, 20 k-points, bands at 7 k-points): 20 s on 16 vCPUs (AMD EPYC).", "r²SCAN single point (20 atoms, 24 k-points): 10 s on 4 vCPUs (AMD EPYC).", "r²SCAN single point (20 atoms, 108 k-points): 8 s on 16 vCPUs (AMD EPYC).", "r²SCAN single point with band energies, 2 runs (20 atoms, 24 k-points): 6 s (bands at 37 k-points) and 11 s (bands at 81 k-points) on 16 vCPUs (AMD EPYC).", "r²SCAN+SOC single point with band energies (20 atoms, 24 k-points, with a search for the band edges over many further k-points): 13 s on 16 vCPUs (AMD EPYC).", "Together these used 16 vCPU-minutes.", "Of these, the runs added for a study of the band edges with spin–orbit coupling (methods run: r²SCAN, r²SCAN+SOC) used 11 vCPU-minutes.", "A calculation may also rest on runs that weren't added for it."]}}